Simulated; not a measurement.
{"formula": "La2MgRh0.75Ti0.25O6", "space_group": "P2_1/c", "property": "random alloy", "of": {"alloy": "La2MgRh1-xTixO6", "x": 0.25}, "method": {"name": "r²SCAN on a special quasirandom cell of 120 atoms, at 0 K and without the entropy of mixing; the gap is HSE06's without spin–orbit coupling, from that cell's highest filled level to its lowest empty one", "program": "The DFT code, and icet 4.0 for the arrangement", "known_error": "In our one test on a magnet of a 4d or 5d metal HSE06's gap was about 2 eV wider than the measured one, and in 44 magnetic insulators of 3d metals it missed by 0.7 eV on average."}, "notes": ["The gap is that of one small arrangement, whose outermost levels may lie on a few atoms, so it can differ in a larger cell.", "In our tests two codes' mixing energies differed by up to 1.3 meV per atom, which here would be 0.07 eV in the interaction parameter.", "Without a U, r²SCAN's gap in a compound with moments on an open d shell can be several times too narrow, or missing.", "HSE06 can hold up the moments of an open d shell, and open a false gap in a compound that is really a metal, or make a real gap far too wide.", "r²SCAN can choose the wrong magnetic order for an end member, or give one to a crystal that really has none.", "Spin–orbit coupling is left out, though it is strong on Rh, and can change or remove the moments, and with them the order and any gap.", "The cell holds only 3 Ti atoms, so it is a rough stand-in for a random alloy.", "The distances are means over each shared site's 6 nearest atoms."], "structure": {"cell": {"a": 5.58, "b": 5.612, "c": 9.605, "beta": 125.27}, "sites": [["La", "4e", 0.24, 0.0371, 0.7489], ["Mg", "2a", 0, 0, 0], [{"Rh": 0.75, "Ti": 0.25}, "2d", 0.5, 0, 0.5], ["O", "4e", 0.1712, 0.2111, 0.456], ["O", "4e", 0.2518, 0.719, 0.4587], ["O", "4e", 0.333, 0.016, 0.2547]], "relaxed_in": "r²SCAN", "starting_structure": "one between the relaxed La2MgRhO6 and La2MgTiO6, both begun in the structure of La2MgRhO6, which is a measured one from the Crystallography Open Database"}, "values": {"band_gap_eV": 1.6, "mixing_energy_meV_per_atom": 0.5, "interaction_parameter_eV_per_shared_site": 0.026, "formation_energy_eV_per_atom": -2.987, "net_spin_moment_μB_per_atom": 0.08, "mean_sizes_of_spin_moments_in_atomic_spheres_μB": {"Rh": 0.52}, "density_g_per_cm3": 6.59, "volume_Å3_per_atom": 12.28, "volume_above_vegards_law_percent": 0.0, "mean_nearest_neighbour_distances_Å": {"Rh–O": 2.0, "Ti–O": 1.96}}, "ground_state": {"method": "r²SCAN", "program": "dft", "energy_above_hull_meV_per_atom": 0}, "notes_on_the_results": {"notes": ["The cell's spins were started in the ferromagnetic order that was found for La2MgRhO6. No other start was tried, so a lower state may exist, and a real alloy's spins may be disordered. The mixing energy is taken from each end member's own lowest state, which for La2MgTiO6 has no moments.", "The structure is the supercell's average, in La2MgRhO6's symmetry, and the atoms lie up to 0.06 Å from its sites. A learned potential took the relaxation's first steps, and DFT finished it.", "The formation energy is relative to double hcp La, hcp Mg, fcc Rh, ω-Ti (lower in r²SCAN than its usual form) and O₂ molecules."]}, "run_times": {"this_property": ["r²SCAN single point, 2 runs (20 atoms, spin-polarised): 28 s (36 k-points) and 98 s (448 k-points) on 4 vCPUs.", "r²SCAN single point, 13 runs: from 6 s (20 atoms, 120 k-points, light settings) to 94 s (40 atoms, 224 k-points, spin-polarised) on 16 vCPUs (AMD EPYC), summing to 5.5 min.", "r²SCAN single point, 2 runs (spin-polarised): 4 s (20 atoms, 350 k-points) and 5 s (40 atoms, 224 k-points) on one H100 GPU.", "r²SCAN relaxation (20 atoms, 150 k-points, spin-polarised, 9 steps): 56 s on 16 vCPUs (AMD EPYC).", "r²SCAN single point with band energies (20 atoms, 448 k-points, bands at 263 k-points, spin-polarised): 5 s on one H100 GPU.", "r²SCAN single point with band energies, 2 runs (20 atoms, 448 k-points, spin-polarised): 2.4 min (bands at 56 k-points) and 2.7 min (bands at 37 k-points) on 4 vCPUs.", "The learned potential PET-MAD, first guess at the structure, which DFT may not use (20 atoms): 13 s on 4 vCPUs (Intel Xeon).", "r²SCAN single point (20 atoms, 36 k-points, spin-polarised): 17 s on 4 vCPUs (Intel Xeon).", "r²SCAN single point (20 atoms, 150 k-points): 10 s on 16 vCPUs (AMD EPYC).", "r²SCAN single point (120 atoms, 75 k-points, spin-polarised): 8.1 min on 32 vCPUs (AMD EPYC).", "r²SCAN relaxation (20 atoms, 36 k-points, 5 steps): 8 s on 16 vCPUs (AMD EPYC).", "r²SCAN relaxation (120 atoms, 48 k-points, spin-polarised, 8 steps): 26 min on 32 vCPUs (Intel Xeon).", "r²SCAN single point with band energies (20 atoms, 36 k-points, bands at 91 k-points): 16 s on 16 vCPUs (AMD EPYC).", "r²SCAN single point with band energies (20 atoms, 36 k-points, bands at 15 k-points): 12 s on 4 vCPUs (Intel Xeon).", "r²SCAN single point with band energies, 2 runs (120 atoms, 75 k-points, spin-polarised): 14 min (bands at 22 k-points) and 17 min (bands at 98 k-points) on 32 vCPUs.", "The learned potential PET-OMat, relaxations of the shaken end members, with the choice of their supercell (120 atoms): 34 s on 4 vCPUs (Intel Xeon).", "icet and the learned potential PET-OMat, search for a special quasirandom structure, and its relaxation to start DFT from (120 atoms): 30 s on 4 vCPUs (Intel Xeon).", "HSE06 single point with band energies (120 atoms, 4 k-points, bands at 3 k-points, spin-polarised): 5.6 min on 32 vCPUs (AMD EPYC).", "Together these used 40 vCPU-hours and 14 s of an H100.", "Its runs, timed or not, include those on its pure end members."]}}